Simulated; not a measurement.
{"formula": "SnTeO4", "space_group": "Pnc2", "property": "spin–orbit splittings at the band edges", "method": {"name": "r²SCAN with spin–orbit coupling", "program": "dft", "known_error": "In our tests on 11 semiconductors with no atom heavier than tellurium, r²SCAN's split-off energies were typically 5% under the measured ones (in Carrier and Wei, arXiv:cond-mat/0403409), while its gaps are usually too narrow, and its spin splittings have had only one test against measurement (Sakano et al., arXiv:1205.3005)."}, "notes": ["The bands, and so the gap, were made self-consistent with spin–orbit coupling, with no atom moved.", "Coordinates of k are in the reciprocal axes of the conventional cell.", "The remaining notes are on the crystal's structure and ground state.", "The gap in r²SCAN is typically 20 to 30% too narrow, by our tests."], "structure": {"cell": {"a": 5.33, "b": 5.251, "c": 5.706}, "sites": [["Sn", "2a", 0, 0, 0], ["Te", "2b", 0.5, 0, 0.3331], ["O", "4c", 0.165, 0.2403, 0.2724], ["O", "4c", 0.3206, 0.6827, 0.5883]], "relaxed_in": "r²SCAN", "starting_structure": "a calculated one from the Alexandria database"}, "values": {"r²SCAN_gap_without_the_coupling_eV": 2.23, "r²SCAN_gap_with_the_coupling_eV": 2.18, "valence_top_at": "near k = (0.01, 0.01, 0.01)", "conduction_bottom_at": "near k = (0.48, 0, 0)", "valence_spin_splitting_meV": 6, "valence_spin_splitting_coefficient_α_eV_Å": 0.18, "conduction_spin_splitting_meV": 15, "conduction_spin_splitting_coefficient_α_eV_Å": 0.31}, "ground_state": {"method": "r²SCAN", "program": "dft", "energy_above_hull_meV_per_atom": 119, "magnetic_order": "none"}, "notes_on_the_results": {"notes": ["Without the coupling, neither edge is a threefold level that lies clear of the other bands, so no split-off energy is given.", "Spins at the valence edge: the band's two branches lie 6.0 meV apart. The edge lies 0.020 Å⁻¹ from Γ, where time reversal makes them meet, and under 1 meV higher than the band there. Near Γ they part by 2αk, with a linear coefficient α of 0.18 eV Å along [0 1 0] and next to nothing across it. The spins keep mostly to one axis, along [1 0 0]. Their component along it makes up 100% of their squared length, with each direction of k weighted by its splitting squared. Rashba's pattern makes up 47% of the spins' squared length, with the same weights.", "Spins at the conduction edge: the band's two branches lie 15 meV apart. The edge lies 0.025 Å⁻¹ from the zone-boundary point k = (0.5, 0, 0), where time reversal makes them meet, and 3.6 meV lower than the band there. Near that point they part by 2αk, with a linear coefficient α of 0.31 eV Å along [1 0 0], 0.08 along [0 1 0], and next to nothing at right angles to both. The spins keep mostly to one axis, along [0 1 0]. Their component along it makes up 94% of their squared length, with each direction of k weighted by its splitting squared. Rashba's pattern makes up 73% of the spins' squared length, with the same weights."]}, "run_times": {"this_property": ["r²SCAN+SOC single point with band energies (12 atoms, 54 k-points, with a search for the band edges over many further k-points): 25 s on 16 vCPUs (Intel Xeon)."]}}